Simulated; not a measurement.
{"material": "amorphous Nb₀.₈Y₀.₂O₂.₃ on 4H-SiC", "family": "amorphous insulators on GaN and silicon carbide", "design": {"channel": "4H-SiC", "host": "Nb", "guest": "Y", "share": 0.2, "nitrogen": 0}, "what": "one periodic stack of amorphous Nb₀.₈Y₀.₂O₂.₃ and 4H-SiC(0001), with two interfaces", "formula": "Nb24Y6C120H24O81Si120", "method": "Quenched from the melt with the learned potential PET-MAD, and partly relaxed in r²SCAN with the channel's inner planes held. The barriers use this stack's line-up, HSE06 edges for the channel, and dielectric-dependent PBE0 edges for the vibrating glass. The channel is two mirrored halves, whose backs are capped with hydrogen and face each other across a gap.", "check_against_measurements": {"summary": "Barriers for holes were compared with 18 photoemission values from three groups, mostly of simple oxides on GaN. A change of insulator within one group's values was 0.63 eV off, against 1.03 eV for predicting no change, but among the metal oxides alone it was hardly better than predicting no change. Barriers for electrons failed the same check (1.6 eV off, no better than no change), and oxynitrides, the interface's own dipole and the other properties are unchecked.", "properties": {"barrier for holes": {"bar": "missed, with an error in a change of 0.63 eV, where 0.5 was allowed and predicting no change gives 1.03", "least_change_taken_as_resolved": "0.65 eV"}}, "failed": {"barrier for electrons": "an error in a change of 1.63 eV, against a bar of 0.50 and 1.60 for predicting no change"}}, "known_limit": "Against 12 measured cases on GaN and SiC, ten of this method's conduction edges were within about 0.8 eV, as often high as low. MgO's was about 3 eV too low, and that of an oxide of Al and Ti 1.5 eV too high. So a change in the barrier for electrons between insulators was no better than predicting none.", "caveats": ["By our own rule, a cell is partly crystallised if its cations' strongest Bragg peak is over half a perfect crystal's. Glassy ones have 0.15 to 0.4 of it, and some lie between.", "The hybrid's gaps of these glasses can miss those of real films by about 2 eV either way. Silica's is 9.9 eV against a measured 8.9 (Afanas'ev and Stesmans, 2000), and MgO's barriers on GaN are 2.3 eV for holes and 0.1 for electrons, against a measured 1.2 and 2.8 (Supardan and colleagues, 2019)."], "quench_ps": 13.8, "partly_crystallised": false, "strongest_bragg_peak_of_the_cations": 0.307, "barriers_ev": {"electrons": -0.417, "holes": 2.582}, "r2scan_gap_at_one_k_point_ev": 1.414, "largest_force_left_ev_angstrom": 0.184, "structure_from_learned_potential": {"lattice_angstrom": [[9.228, 5.328, 0.0], [-9.228, 5.328, 0.0], [0.0, 0.0, 48.852]], "sites_fractional": [["Si", 0.0002, 0.5031, 0.5623], ["Si", 0.1685, 0.8376, 0.5607], ["Si", 0.0034, 0.0026, 0.5619], ["Si", 0.1708, 0.3377, 0.5612], ["Si", 0.333, 0.6725, 0.5624], ["Si", 0.3352, 0.1723, 0.5605], ["Si", 0.5008, 0.5052, 0.5607], ["Si", 0.6657, 0.8364, 0.5616], ["Si", 0.4992, 0.0027, 0.5593], ["Si", 0.6658, 0.3341, 0.5623], ["Si", 0.831, 0.6666, 0.5609], ["Si", 0.8295, 0.1678, 0.5624], ["C", 0.1663, 0.6697, 0.5484], ["C", 0.3329, 0.0042, 0.5476], ["C", 0.1672, 0.1693, 0.5479], ["C", 0.3345, 0.5052, 0.5483], ["C", 0.4995, 0.8359, 0.5477], ["C", 0.5019, 0.3377, 0.5484], ["C", 0.6668, 0.6697, 0.548], ["C", 0.8359, 0.0039, 0.5496], ["C", 0.6673, 0.17, 0.5478], ["C", 0.8319, 0.4998, 0.5486], ["C", 0.9993, 0.8344, 0.5486], ["C", 0.9997, 0.334, 0.5499], ["Si", 0.1666, 0.6671, 0.5099], ["Si", 0.333, 0.0005, 0.5092], ["Si", 0.1665, 0.167, 0.5095], ["Si", 0.3336, 0.5012, 0.5097], ["Si", 0.4996, 0.8333, 0.5095], ["Si", 0.5006, 0.3342, 0.5096], ["Si", 0.6664, 0.667, 0.5095], ["Si", 0.8339, 0.001, 0.5102], ["Si", 0.6673, 0.1676, 0.5095], ["Si", 0.8329, 0.4996, 0.5099], ["Si", 0.9996, 0.8333, 0.5097], ["Si", 0.9996, 0.3332, 0.5103], ["C", 0.1667, 0.5, 0.4966], ["C", 0.3333, 0.8333, 0.4966], ["C", 0.1667, 1.0, 0.4966], ["C", 0.3333, 0.3333, 0.4966], ["C", 0.5, 0.6667, 0.4966], ["C", 0.5, 0.1667, 0.4966], ["C", 0.6667, 0.5, 0.4966], ["C", 0.8333, 0.8333, 0.4966], ["C", 0.6667, 1.0, 0.4966], ["C", 0.8333, 0.3333, 0.4966], ["C", 0.0, 0.6667, 0.4966], ["C", 0.0, 0.1667, 0.4966], ["Si", 0.1667, 0.5, 0.4579], ["Si", 0.3333, 0.8333, 0.4579], ["Si", 0.1667, 1.0, 0.4579], ["Si", 0.3333, 0.3333, 0.4579], ["Si", 0.5, 0.6667, 0.4579], ["Si", 0.5, 0.1667, 0.4579], ["Si", 0.6667, 0.5, 0.4579], ["Si", 0.8333, 0.8333, 0.4579], ["Si", 0.6667, 1.0, 0.4579], ["Si", 0.8333, 0.3333, 0.4579], ["Si", 0.0, 0.6667, 0.4579], ["Si", 0.0, 0.1667, 0.4579], ["C", 0.1667, 0.6667, 0.445], ["C", 0.3333, 0.0, 0.445], ["C", 0.1667, 0.1667, 0.445], ["C", 0.3333, 0.5, 0.445], ["C", 0.5, 0.8333, 0.445], ["C", 0.5, 0.3333, 0.445], ["C", 0.6667, 0.6667, 0.445], ["C", 0.8333, 0.0, 0.445], ["C", 0.6667, 0.1667, 0.445], ["C", 0.8333, 0.5, 0.445], ["C", 0.0, 0.8333, 0.445], ["C", 0.0, 0.3333, 0.445], ["Si", 0.1667, 0.6667, 0.4063], ["Si", 0.3333, 0.0, 0.4063], ["Si", 0.1667, 0.1667, 0.4063], ["Si", 0.3333, 0.5, 0.4063], ["Si", 0.5, 0.8333, 0.4063], ["Si", 0.5, 0.3333, 0.4063], ["Si", 0.6667, 0.6667, 0.4063], ["Si", 0.8333, 0.0, 0.4063], ["Si", 0.6667, 0.1667, 0.4063], ["Si", 0.8333, 0.5, 0.4063], ["Si", 0.0, 0.8333, 0.4063], ["Si", 0.0, 0.3333, 0.4063], ["C", 1.0, 0.5, 0.3936], ["C", 0.1667, 0.8333, 0.3936], ["C", 0.0, 0.0, 0.3936], ["C", 0.1667, 0.3333, 0.3936], ["C", 0.3333, 0.6667, 0.3936], ["C", 0.3333, 0.1667, 0.3936], ["C", 0.5, 0.5, 0.3936], ["C", 0.6667, 0.8333, 0.3936], ["C", 0.5, 1.0, 0.3936], ["C", 0.6667, 0.3333, 0.3936], ["C", 0.8333, 0.6667, 0.3936], ["C", 0.8333, 0.1667, 0.3936], ["Si", 1.0, 0.5, 0.3548], ["Si", 0.1667, 0.8333, 0.3548], ["Si", 0.0, 0.0, 0.3548], ["Si", 0.1667, 0.3333, 0.3548], ["Si", 0.3333, 0.6667, 0.3548], ["Si", 0.3333, 0.1667, 0.3548], ["Si", 0.5, 0.5, 0.3548], ["Si", 0.6667, 0.8333, 0.3548], ["Si", 0.5, 1.0, 0.3548], ["Si", 0.6667, 0.3333, 0.3548], ["Si", 0.8333, 0.6667, 0.3548], ["Si", 0.8333, 0.1667, 0.3548], ["C", 0.1667, 0.6667, 0.3419], ["C", 0.3333, 0.0, 0.3419], ["C", 0.1667, 0.1667, 0.3419], ["C", 0.3333, 0.5, 0.3419], ["C", 0.5, 0.8333, 0.3419], ["C", 0.5, 0.3333, 0.3419], ["C", 0.6667, 0.6667, 0.3419], ["C", 0.8333, 0.0, 0.3419], ["C", 0.6667, 0.1667, 0.3419], ["C", 0.8333, 0.5, 0.3419], ["C", 0.0, 0.8333, 0.3419], ["C", 0.0, 0.3333, 0.3419], ["H", 0.1667, 0.6667, 0.32], ["H", 0.3333, 0.0, 0.32], ["H", 0.1667, 0.1667, 0.32], ["H", 0.3333, 0.5, 0.32], ["H", 0.5, 0.8333, 0.32], ["H", 0.5, 0.3333, 0.32], ["H", 0.6667, 0.6667, 0.32], ["H", 0.8333, 0.0, 0.32], ["H", 0.6667, 0.1667, 0.32], ["H", 0.8333, 0.5, 0.32], ["H", 0.0, 0.8333, 0.32], ["H", 0.0, 0.3333, 0.32], ["Si", 0.9959, 0.509, 0.9991], ["Si", 0.1652, 0.8379, 0.9995], ["Si", 0.003, 0.003, 0.9986], ["Si", 0.1644, 0.3353, 1.0], ["Si", 0.335, 0.6715, 0.9991], ["Si", 0.3343, 0.17, 0.0012], ["Si", 0.5015, 0.5035, 0.0001], ["Si", 0.6636, 0.833, 0.9993], ["Si", 0.4986, 0.0007, 0.0003], ["Si", 0.6655, 0.3349, 0.9996], ["Si", 0.8272, 0.6659, 0.0024], ["Si", 0.8341, 0.1702, 0.9989], ["C", 0.1672, 0.671, 0.0118], ["C", 0.3323, 0.0017, 0.013], ["C", 0.1663, 0.1691, 0.0131], ["C", 0.3326, 0.5027, 0.0118], ["C", 0.4997, 0.8353, 0.0131], ["C", 0.4997, 0.3361, 0.013], ["C", 0.6639, 0.6694, 0.014], ["C", 0.834, 0.0018, 0.0113], ["C", 0.6663, 0.167, 0.0124], ["C", 0.8302, 0.5012, 0.014], ["C", 0.9983, 0.8351, 0.0128], ["C", 0.9984, 0.3393, 0.012], ["Si", 0.1668, 0.6674, 0.051], ["Si", 0.333, 0.9999, 0.0516], ["Si", 0.1663, 0.1669, 0.0515], ["Si", 0.3332, 0.5006, 0.051], ["Si", 0.5001, 0.8336, 0.0515], ["Si", 0.5002, 0.334, 0.0515], ["Si", 0.666, 0.6672, 0.052], ["Si", 0.8335, 0.0003, 0.0507], ["Si", 0.6669, 0.1666, 0.0511], ["Si", 0.8329, 0.4998, 0.0519], ["Si", 1.0, 0.8341, 0.0514], ["Si", 0.9994, 0.3346, 0.051], ["C", 0.1667, 0.5, 0.0643], ["C", 0.3333, 0.8333, 0.0643], ["C", 0.1667, 1.0, 0.0643], ["C", 0.3333, 0.3333, 0.0643], ["C", 0.5, 0.6667, 0.0643], ["C", 0.5, 0.1667, 0.0643], ["C", 0.6667, 0.5, 0.0643], ["C", 0.8333, 0.8333, 0.0643], ["C", 0.6667, 1.0, 0.0643], ["C", 0.8333, 0.3333, 0.0643], ["C", 0.0, 0.6667, 0.0643], ["C", 0.0, 0.1667, 0.0643], ["Si", 0.1667, 0.5, 0.1031], ["Si", 0.3333, 0.8333, 0.1031], ["Si", 0.1667, 1.0, 0.1031], ["Si", 0.3333, 0.3333, 0.1031], ["Si", 0.5, 0.6667, 0.1031], ["Si", 0.5, 0.1667, 0.1031], ["Si", 0.6667, 0.5, 0.1031], ["Si", 0.8333, 0.8333, 0.1031], ["Si", 0.6667, 1.0, 0.1031], ["Si", 0.8333, 0.3333, 0.1031], ["Si", 0.0, 0.6667, 0.1031], ["Si", 0.0, 0.1667, 0.1031], ["C", 0.1667, 0.6667, 0.116], ["C", 0.3333, 0.0, 0.116], ["C", 0.1667, 0.1667, 0.116], ["C", 0.3333, 0.5, 0.116], ["C", 0.5, 0.8333, 0.116], ["C", 0.5, 0.3333, 0.116], ["C", 0.6667, 0.6667, 0.116], ["C", 0.8333, 0.0, 0.116], ["C", 0.6667, 0.1667, 0.116], ["C", 0.8333, 0.5, 0.116], ["C", 0.0, 0.8333, 0.116], ["C", 0.0, 0.3333, 0.116], ["Si", 0.1667, 0.6667, 0.1546], ["Si", 0.3333, 0.0, 0.1546], ["Si", 0.1667, 0.1667, 0.1546], ["Si", 0.3333, 0.5, 0.1546], ["Si", 0.5, 0.8333, 0.1546], ["Si", 0.5, 0.3333, 0.1546], ["Si", 0.6667, 0.6667, 0.1546], ["Si", 0.8333, 0.0, 0.1546], ["Si", 0.6667, 0.1667, 0.1546], ["Si", 0.8333, 0.5, 0.1546], ["Si", 0.0, 0.8333, 0.1546], ["Si", 0.0, 0.3333, 0.1546], ["C", 1.0, 0.5, 0.1674], ["C", 0.1667, 0.8333, 0.1674], ["C", 0.0, 0.0, 0.1674], ["C", 0.1667, 0.3333, 0.1674], ["C", 0.3333, 0.6667, 0.1674], ["C", 0.3333, 0.1667, 0.1674], ["C", 0.5, 0.5, 0.1674], ["C", 0.6667, 0.8333, 0.1674], ["C", 0.5, 1.0, 0.1674], ["C", 0.6667, 0.3333, 0.1674], ["C", 0.8333, 0.6667, 0.1674], ["C", 0.8333, 0.1667, 0.1674], ["Si", 1.0, 0.5, 0.2062], ["Si", 0.1667, 0.8333, 0.2062], ["Si", 0.0, 0.0, 0.2062], ["Si", 0.1667, 0.3333, 0.2062], ["Si", 0.3333, 0.6667, 0.2062], ["Si", 0.3333, 0.1667, 0.2062], ["Si", 0.5, 0.5, 0.2062], ["Si", 0.6667, 0.8333, 0.2062], ["Si", 0.5, 1.0, 0.2062], ["Si", 0.6667, 0.3333, 0.2062], ["Si", 0.8333, 0.6667, 0.2062], ["Si", 0.8333, 0.1667, 0.2062], ["C", 0.1667, 0.6667, 0.2191], ["C", 0.3333, 0.0, 0.2191], ["C", 0.1667, 0.1667, 0.2191], ["C", 0.3333, 0.5, 0.2191], ["C", 0.5, 0.8333, 0.2191], ["C", 0.5, 0.3333, 0.2191], ["C", 0.6667, 0.6667, 0.2191], ["C", 0.8333, 0.0, 0.2191], ["C", 0.6667, 0.1667, 0.2191], ["C", 0.8333, 0.5, 0.2191], ["C", 0.0, 0.8333, 0.2191], ["C", 0.0, 0.3333, 0.2191], ["H", 0.1667, 0.6667, 0.241], ["H", 0.3333, 0.0, 0.241], ["H", 0.1667, 0.1667, 0.241], ["H", 0.3333, 0.5, 0.241], ["H", 0.5, 0.8333, 0.241], ["H", 0.5, 0.3333, 0.241], ["H", 0.6667, 0.6667, 0.241], ["H", 0.8333, 0.0, 0.241], ["H", 0.6667, 0.1667, 0.241], ["H", 0.8333, 0.5, 0.241], ["H", 0.0, 0.8333, 0.241], ["H", 0.0, 0.3333, 0.241], ["O", 0.6613, 0.6818, 0.6415], ["Nb", 0.9663, 0.6946, 0.9412], ["O", 0.8547, 0.0281, 0.917], ["O", 0.5081, 0.3874, 0.6385], ["O", 0.3527, 0.0746, 0.909], ["Nb", 0.9858, 0.2553, 0.786], ["O", 0.0536, 0.5375, 0.6652], ["O", 0.1535, 0.8468, 0.9657], ["Y", 0.581, 0.4689, 0.8724], ["O", 0.0929, 0.8628, 0.9184], ["O", 0.189, 0.7131, 0.8634], ["O", 0.7597, 0.4909, 0.6983], ["Y", 0.5074, 0.7575, 0.6256], ["O", 0.3336, 0.683, 0.5954], ["Nb", 0.2006, 0.862, 0.8838], ["O", 0.5967, 0.0326, 0.9155], ["O", 0.3112, 0.6443, 0.819], ["Nb", 0.8881, 0.82, 0.8436], ["Nb", 0.4583, 0.8465, 0.9392], ["O", 0.9265, 0.0639, 0.788], ["O", 0.2061, 0.1852, 0.6395], ["O", 0.0284, 0.1027, 0.7084], ["O", 0.5331, 0.8091, 0.864], ["Nb", 0.1801, 0.0188, 0.6192], ["O", 0.4284, 0.5408, 0.7726], ["O", 0.3986, 0.0769, 0.6395], ["Nb", 0.7059, 0.9592, 0.8928], ["O", 0.9966, 0.8154, 0.8144], ["O", 0.0876, 0.9407, 0.747], ["O", 0.3025, 0.7587, 0.6545], ["O", 0.7161, 0.023, 0.7418], ["Nb", 0.6427, 0.1442, 0.6183], ["O", 0.7102, 0.8101, 0.7063], ["Nb", 0.2209, 0.0494, 0.9379], ["O", 0.3324, 0.1608, 0.9675], ["O", 0.98, 0.3139, 0.7505], ["Y", 0.0771, 0.6677, 0.626], ["O", 0.0751, 0.9058, 0.866], ["O", 0.5216, 0.984, 0.6949], ["O", 0.1627, 0.1668, 0.9218], ["Nb", 0.0121, 0.1928, 0.9397], ["O", 0.7254, 0.27, 0.651], ["Nb", 0.6853, 0.5485, 0.6243], ["O", 0.5778, 0.786, 0.9168], ["Y", 0.9078, 0.8535, 0.779], ["O", 0.5319, 0.5247, 0.9119], ["O", 0.9429, 0.7849, 0.6997], ["O", 0.7899, 0.6751, 0.7498], ["Nb", 0.8476, 0.4184, 0.6746], ["O", 0.4863, 0.9877, 0.9667], ["O", 0.8491, 0.1803, 0.9651], ["O", 0.8429, 0.554, 0.644], ["O", 0.1102, 0.877, 0.645], ["O", 0.5768, 0.9811, 0.6421], ["O", 0.9814, 0.534, 0.9662], ["Nb", 0.3335, 0.3621, 0.6224], ["O", 0.1888, 0.5288, 0.7156], ["O", 0.5018, 0.0154, 0.5926], ["Nb", 0.0624, 0.2961, 0.715], ["O", 0.8193, 0.6563, 0.5943], ["O", 0.3493, 0.6919, 0.9655], ["O", 0.5168, 0.5177, 0.967], ["O", 0.1749, 0.8548, 0.5945], ["O", 0.3329, 0.1798, 0.5942], ["Nb", 0.3791, 0.5497, 0.7327], ["Nb", 0.3929, 0.8104, 0.8435], ["O", 0.1969, 0.3439, 0.5943], ["O", 0.0289, 0.0038, 0.5955], ["O", 0.6522, 0.3263, 0.9033], ["O", 0.6604, 0.8363, 0.5941], ["O", 0.0237, 0.0161, 0.965], ["O", 0.3322, 0.5192, 0.6417], ["O", 0.9941, 0.3196, 0.9192], ["Nb", 0.0892, 0.9612, 0.7106], ["O", 0.6579, 0.3223, 0.5964], ["Nb", 0.7395, 0.6497, 0.7146], ["O", 0.1491, 0.3217, 0.9668], ["Nb", 0.5966, 0.8925, 0.7193], ["O", 0.2631, 0.982, 0.694], ["O", 0.9023, 0.313, 0.6983], ["Nb", 0.3841, 0.9543, 0.6672], ["O", 0.0023, 0.5105, 0.595], ["O", 0.8517, 0.2487, 0.8094], ["O", 0.5317, 0.5262, 0.72], ["O", 0.4237, 0.6588, 0.6932], ["Nb", 0.3556, 0.5044, 0.808], ["Nb", 0.547, 0.155, 0.8842], ["O", 0.6701, 0.3337, 0.9671], ["O", 0.2369, 0.3472, 0.7368], ["Nb", 0.2456, 0.5549, 0.6756], ["O", 0.169, 0.3426, 0.8048], ["O", 0.3821, 0.969, 0.8645], ["O", 0.829, 0.9596, 0.8627], ["O", 0.9359, 0.5613, 0.9166], ["O", 0.6886, 0.1056, 0.8682], ["O", 0.5067, 0.9392, 0.8176], ["O", 0.4609, 0.4871, 0.8353], ["O", 0.7622, 0.8301, 0.8157], ["O", 0.8154, 0.7245, 0.9227], ["O", 0.454, 0.7536, 0.743], ["Y", 0.7345, 0.0209, 0.8258], ["Y", 0.8082, 0.3396, 0.9357], ["O", 0.812, 0.6615, 0.9688], ["O", 0.3113, 0.8067, 0.9163], ["O", 0.5025, 0.504, 0.5948], ["O", 0.6469, 0.8182, 0.9659], ["O", 0.784, 0.6424, 0.8587], ["Nb", 0.6344, 0.6546, 0.9387], ["O", 0.7984, 0.1626, 0.5966], ["O", 0.1625, 0.3525, 0.6797], ["O", 0.5115, 0.2515, 0.8578]]}, "structure_after_r2scan": {"lattice_angstrom": [[9.228, 5.328, 0.0], [-9.228, 5.328, 0.0], [0.0, 0.0, 48.852]], "sites_fractional": [["Si", 0.9997, 0.4991, 0.5614], ["Si", 0.1671, 0.8329, 0.5591], ["Si", 0.0008, 0.9976, 0.561], ["Si", 0.171, 0.3336, 0.5615], ["Si", 0.3327, 0.6692, 0.5624], ["Si", 0.3345, 0.1659, 0.5597], ["Si", 0.4998, 0.5009, 0.5606], ["Si", 0.6659, 0.8317, 0.5608], ["Si", 0.501, 0.0009, 0.5599], ["Si", 0.6682, 0.3341, 0.5623], ["Si", 0.8302, 0.6628, 0.5599], ["Si", 0.8309, 0.166, 0.5616], ["C", 0.1666, 0.6662, 0.548], ["C", 0.334, 0.0003, 0.5474], ["C", 0.1667, 0.1651, 0.5481], ["C", 0.3338, 0.5023, 0.5486], ["C", 0.4994, 0.8334, 0.5481], ["C", 0.5007, 0.3335, 0.5486], ["C", 0.6656, 0.6654, 0.5475], ["C", 0.8351, 0.0006, 0.5492], ["C", 0.6673, 0.1682, 0.548], ["C", 0.833, 0.4979, 0.5479], ["C", 0.9983, 0.8313, 0.548], ["C", 0.0012, 0.3313, 0.5495], ["Si", 0.1668, 0.6664, 0.5095], ["Si", 0.3337, 0.0001, 0.509], ["Si", 0.1664, 0.1664, 0.5094], ["Si", 0.3335, 0.5009, 0.5098], ["Si", 0.4994, 0.8329, 0.5096], ["Si", 0.5005, 0.3335, 0.5096], ["Si", 0.6659, 0.666, 0.5093], ["Si", 0.834, 0.0004, 0.5099], ["Si", 0.667, 0.1674, 0.5095], ["Si", 0.8329, 0.499, 0.5096], ["Si", 0.9993, 0.8327, 0.5093], ["Si", 0.0001, 0.3327, 0.5101], ["C", 0.1667, 0.5, 0.4966], ["C", 0.3333, 0.8333, 0.4966], ["C", 0.1667, 1.0, 0.4966], ["C", 0.3333, 0.3333, 0.4966], ["C", 0.5, 0.6667, 0.4966], ["C", 0.5, 0.1667, 0.4966], ["C", 0.6667, 0.5, 0.4966], ["C", 0.8333, 0.8333, 0.4966], ["C", 0.6667, 1.0, 0.4966], ["C", 0.8333, 0.3333, 0.4966], ["C", 0.0, 0.6667, 0.4966], ["C", 0.0, 0.1667, 0.4966], ["Si", 0.1667, 0.5, 0.4579], ["Si", 0.3333, 0.8333, 0.4579], ["Si", 0.1667, 1.0, 0.4579], ["Si", 0.3333, 0.3333, 0.4579], ["Si", 0.5, 0.6667, 0.4579], ["Si", 0.5, 0.1667, 0.4579], ["Si", 0.6667, 0.5, 0.4579], ["Si", 0.8333, 0.8333, 0.4579], ["Si", 0.6667, 1.0, 0.4579], ["Si", 0.8333, 0.3333, 0.4579], ["Si", 0.0, 0.6667, 0.4579], ["Si", 0.0, 0.1667, 0.4579], ["C", 0.1667, 0.6667, 0.445], ["C", 0.3333, 0.0, 0.445], ["C", 0.1667, 0.1667, 0.445], ["C", 0.3333, 0.5, 0.445], ["C", 0.5, 0.8333, 0.445], ["C", 0.5, 0.3333, 0.445], ["C", 0.6667, 0.6667, 0.445], ["C", 0.8333, 0.0, 0.445], ["C", 0.6667, 0.1667, 0.445], ["C", 0.8333, 0.5, 0.445], ["C", 0.0, 0.8333, 0.445], ["C", 0.0, 0.3333, 0.445], ["Si", 0.1667, 0.6667, 0.4063], ["Si", 0.3333, 0.0, 0.4063], ["Si", 0.1667, 0.1667, 0.4063], ["Si", 0.3333, 0.5, 0.4063], ["Si", 0.5, 0.8333, 0.4063], ["Si", 0.5, 0.3333, 0.4063], ["Si", 0.6667, 0.6667, 0.4063], ["Si", 0.8333, 0.0, 0.4063], ["Si", 0.6667, 0.1667, 0.4063], ["Si", 0.8333, 0.5, 0.4063], ["Si", 0.0, 0.8333, 0.4063], ["Si", 0.0, 0.3333, 0.4063], ["C", 1.0, 0.5, 0.3936], ["C", 0.1667, 0.8333, 0.3936], ["C", 0.0, 0.0, 0.3936], ["C", 0.1667, 0.3333, 0.3936], ["C", 0.3333, 0.6667, 0.3936], ["C", 0.3333, 0.1667, 0.3936], ["C", 0.5, 0.5, 0.3936], ["C", 0.6667, 0.8333, 0.3936], ["C", 0.5, 1.0, 0.3936], ["C", 0.6667, 0.3333, 0.3936], ["C", 0.8333, 0.6667, 0.3936], ["C", 0.8333, 0.1667, 0.3936], ["Si", 1.0, 0.5, 0.3548], ["Si", 0.1667, 0.8333, 0.3548], ["Si", 0.0, 0.0, 0.3548], ["Si", 0.1667, 0.3333, 0.3548], ["Si", 0.3333, 0.6667, 0.3548], ["Si", 0.3333, 0.1667, 0.3548], ["Si", 0.5, 0.5, 0.3548], ["Si", 0.6667, 0.8333, 0.3548], ["Si", 0.5, 1.0, 0.3548], ["Si", 0.6667, 0.3333, 0.3548], ["Si", 0.8333, 0.6667, 0.3548], ["Si", 0.8333, 0.1667, 0.3548], ["C", 0.1667, 0.6667, 0.3419], ["C", 0.3333, 0.0, 0.3419], ["C", 0.1667, 0.1667, 0.3419], ["C", 0.3333, 0.5, 0.3419], ["C", 0.5, 0.8333, 0.3419], ["C", 0.5, 0.3333, 0.3419], ["C", 0.6667, 0.6667, 0.3419], ["C", 0.8333, 0.0, 0.3419], ["C", 0.6667, 0.1667, 0.3419], ["C", 0.8333, 0.5, 0.3419], ["C", 0.0, 0.8333, 0.3419], ["C", 0.0, 0.3333, 0.3419], ["H", 0.1667, 0.6667, 0.32], ["H", 0.3333, 0.0, 0.32], ["H", 0.1667, 0.1667, 0.32], ["H", 0.3333, 0.5, 0.32], ["H", 0.5, 0.8333, 0.32], ["H", 0.5, 0.3333, 0.32], ["H", 0.6667, 0.6667, 0.32], ["H", 0.8333, 0.0, 0.32], ["H", 0.6667, 0.1667, 0.32], ["H", 0.8333, 0.5, 0.32], ["H", 0.0, 0.8333, 0.32], ["H", 0.0, 0.3333, 0.32], ["Si", 0.9971, 0.5076, 0.9992], ["Si", 0.166, 0.8365, 0.0007], ["Si", 0.0018, 0.0013, 0.9989], ["Si", 0.1654, 0.3329, 0.0001], ["Si", 0.3337, 0.6663, 0.0006], ["Si", 0.3345, 0.1681, 0.0017], ["Si", 0.5015, 0.5001, 0.0005], ["Si", 0.6626, 0.8298, 0.9993], ["Si", 0.4979, 0.9964, 0.0004], ["Si", 0.6671, 0.3328, 0.9989], ["Si", 0.8281, 0.6643, 0.0024], ["Si", 0.8346, 0.1681, 0.9986], ["C", 0.1668, 0.6689, 0.0123], ["C", 0.3334, 0.0003, 0.0132], ["C", 0.1663, 0.1671, 0.0132], ["C", 0.3327, 0.4988, 0.0124], ["C", 0.4995, 0.8323, 0.0135], ["C", 0.5016, 0.3339, 0.0128], ["C", 0.6646, 0.6674, 0.0138], ["C", 0.8327, 0.9996, 0.0112], ["C", 0.6663, 0.1649, 0.0117], ["C", 0.8307, 0.4993, 0.0136], ["C", 0.9981, 0.8335, 0.0129], ["C", 0.9992, 0.3378, 0.0117], ["Si", 0.1664, 0.6668, 0.0514], ["Si", 0.3334, 0.9996, 0.0518], ["Si", 0.1663, 0.1666, 0.0516], ["Si", 0.3332, 0.4995, 0.0514], ["Si", 0.5003, 0.8332, 0.0517], ["Si", 0.5007, 0.3337, 0.0515], ["Si", 0.6661, 0.667, 0.0519], ["Si", 0.833, 0.9997, 0.0508], ["Si", 0.6669, 0.1663, 0.051], ["Si", 0.8327, 0.4992, 0.0517], ["Si", 0.9996, 0.8337, 0.0516], ["Si", 0.9995, 0.3344, 0.051], ["C", 0.1667, 0.5, 0.0643], ["C", 0.3333, 0.8333, 0.0643], ["C", 0.1667, 1.0, 0.0643], ["C", 0.3333, 0.3333, 0.0643], ["C", 0.5, 0.6667, 0.0643], ["C", 0.5, 0.1667, 0.0643], ["C", 0.6667, 0.5, 0.0643], ["C", 0.8333, 0.8333, 0.0643], ["C", 0.6667, 1.0, 0.0643], ["C", 0.8333, 0.3333, 0.0643], ["C", 0.0, 0.6667, 0.0643], ["C", 0.0, 0.1667, 0.0643], ["Si", 0.1667, 0.5, 0.1031], ["Si", 0.3333, 0.8333, 0.1031], ["Si", 0.1667, 1.0, 0.1031], ["Si", 0.3333, 0.3333, 0.1031], ["Si", 0.5, 0.6667, 0.1031], ["Si", 0.5, 0.1667, 0.1031], ["Si", 0.6667, 0.5, 0.1031], ["Si", 0.8333, 0.8333, 0.1031], ["Si", 0.6667, 1.0, 0.1031], ["Si", 0.8333, 0.3333, 0.1031], ["Si", 0.0, 0.6667, 0.1031], ["Si", 0.0, 0.1667, 0.1031], ["C", 0.1667, 0.6667, 0.116], ["C", 0.3333, 0.0, 0.116], ["C", 0.1667, 0.1667, 0.116], ["C", 0.3333, 0.5, 0.116], ["C", 0.5, 0.8333, 0.116], ["C", 0.5, 0.3333, 0.116], ["C", 0.6667, 0.6667, 0.116], ["C", 0.8333, 0.0, 0.116], ["C", 0.6667, 0.1667, 0.116], ["C", 0.8333, 0.5, 0.116], ["C", 0.0, 0.8333, 0.116], ["C", 0.0, 0.3333, 0.116], ["Si", 0.1667, 0.6667, 0.1546], ["Si", 0.3333, 0.0, 0.1546], ["Si", 0.1667, 0.1667, 0.1546], ["Si", 0.3333, 0.5, 0.1546], ["Si", 0.5, 0.8333, 0.1546], ["Si", 0.5, 0.3333, 0.1546], ["Si", 0.6667, 0.6667, 0.1546], ["Si", 0.8333, 0.0, 0.1546], ["Si", 0.6667, 0.1667, 0.1546], ["Si", 0.8333, 0.5, 0.1546], ["Si", 0.0, 0.8333, 0.1546], ["Si", 0.0, 0.3333, 0.1546], ["C", 1.0, 0.5, 0.1674], ["C", 0.1667, 0.8333, 0.1674], ["C", 0.0, 0.0, 0.1674], ["C", 0.1667, 0.3333, 0.1674], ["C", 0.3333, 0.6667, 0.1674], ["C", 0.3333, 0.1667, 0.1674], ["C", 0.5, 0.5, 0.1674], ["C", 0.6667, 0.8333, 0.1674], ["C", 0.5, 1.0, 0.1674], ["C", 0.6667, 0.3333, 0.1674], ["C", 0.8333, 0.6667, 0.1674], ["C", 0.8333, 0.1667, 0.1674], ["Si", 1.0, 0.5, 0.2062], ["Si", 0.1667, 0.8333, 0.2062], ["Si", 0.0, 0.0, 0.2062], ["Si", 0.1667, 0.3333, 0.2062], ["Si", 0.3333, 0.6667, 0.2062], ["Si", 0.3333, 0.1667, 0.2062], ["Si", 0.5, 0.5, 0.2062], ["Si", 0.6667, 0.8333, 0.2062], ["Si", 0.5, 1.0, 0.2062], ["Si", 0.6667, 0.3333, 0.2062], ["Si", 0.8333, 0.6667, 0.2062], ["Si", 0.8333, 0.1667, 0.2062], ["C", 0.1667, 0.6667, 0.2191], ["C", 0.3333, 0.0, 0.2191], ["C", 0.1667, 0.1667, 0.2191], ["C", 0.3333, 0.5, 0.2191], ["C", 0.5, 0.8333, 0.2191], ["C", 0.5, 0.3333, 0.2191], ["C", 0.6667, 0.6667, 0.2191], ["C", 0.8333, 0.0, 0.2191], ["C", 0.6667, 0.1667, 0.2191], ["C", 0.8333, 0.5, 0.2191], ["C", 0.0, 0.8333, 0.2191], ["C", 0.0, 0.3333, 0.2191], ["H", 0.1667, 0.6667, 0.241], ["H", 0.3333, 0.0, 0.241], ["H", 0.1667, 0.1667, 0.241], ["H", 0.3333, 0.5, 0.241], ["H", 0.5, 0.8333, 0.241], ["H", 0.5, 0.3333, 0.241], ["H", 0.6667, 0.6667, 0.241], ["H", 0.8333, 0.0, 0.241], ["H", 0.6667, 0.1667, 0.241], ["H", 0.8333, 0.5, 0.241], ["H", 0.0, 0.8333, 0.241], ["H", 0.0, 0.3333, 0.241], ["O", 0.666, 0.6513, 0.6405], ["Nb", 0.9844, 0.705, 0.9423], ["O", 0.8607, 0.0142, 0.9175], ["O", 0.5105, 0.3645, 0.6364], ["O", 0.3936, 0.088, 0.9142], ["Nb", 0.9817, 0.1911, 0.783], ["O", 0.0735, 0.5287, 0.6643], ["O", 0.1572, 0.8468, 0.9666], ["Y", 0.5722, 0.4123, 0.8717], ["O", 0.1111, 0.8699, 0.9193], ["O", 0.1719, 0.6301, 0.8652], ["O", 0.7646, 0.4797, 0.6954], ["Y", 0.5211, 0.7347, 0.6255], ["O", 0.3291, 0.6773, 0.596], ["Nb", 0.1692, 0.7625, 0.8882], ["O", 0.5905, 0.9895, 0.9161], ["O", 0.3044, 0.5863, 0.8214], ["Nb", 0.89, 0.7627, 0.844], ["Nb", 0.464, 0.8253, 0.9418], ["O", 0.9524, 0.0169, 0.7736], ["O", 0.2106, 0.1642, 0.6396], ["O", 0.0236, 0.0875, 0.7111], ["O", 0.5286, 0.7584, 0.8626], ["Nb", 0.1735, 0.004, 0.6168], ["O", 0.43, 0.5072, 0.7745], ["O", 0.4547, 0.0734, 0.6439], ["Nb", 0.7119, 0.9184, 0.8944], ["O", 0.9998, 0.7543, 0.8157], ["O", 0.0961, 0.8996, 0.7461], ["O", 0.3283, 0.7448, 0.6541], ["O", 0.6778, 0.9994, 0.7433], ["Nb", 0.6532, 0.1186, 0.6202], ["O", 0.7065, 0.7896, 0.7124], ["Nb", 0.2443, 0.053, 0.9371], ["O", 0.3372, 0.1622, 0.9682], ["O", 0.9725, 0.283, 0.7513], ["Y", 0.131, 0.66, 0.6225], ["O", 0.056, 0.8219, 0.8688], ["O", 0.4921, 0.9361, 0.6949], ["O", 0.1749, 0.1646, 0.9216], ["Nb", 0.0212, 0.1836, 0.9403], ["O", 0.7461, 0.2634, 0.6503], ["Nb", 0.6996, 0.5244, 0.6221], ["O", 0.5744, 0.7469, 0.9174], ["Y", 0.9266, 0.8043, 0.7789], ["O", 0.5633, 0.4923, 0.913], ["O", 0.9353, 0.7726, 0.6981], ["O", 0.7982, 0.635, 0.749], ["Nb", 0.8629, 0.4179, 0.6719], ["O", 0.4846, 0.9731, 0.9668], ["O", 0.8531, 0.1794, 0.9646], ["O", 0.865, 0.5471, 0.642], ["O", 0.1636, 0.8732, 0.6444], ["O", 0.6386, 0.9692, 0.6391], ["O", 0.9868, 0.5354, 0.9656], ["Nb", 0.3395, 0.3456, 0.622], ["O", 0.1922, 0.5076, 0.7163], ["O", 0.5053, 0.0126, 0.5935], ["Nb", 0.0578, 0.2828, 0.7152], ["O", 0.8169, 0.6505, 0.5933], ["O", 0.3439, 0.6741, 0.9671], ["O", 0.5161, 0.5099, 0.9672], ["O", 0.1734, 0.8466, 0.593], ["O", 0.328, 0.1589, 0.5943], ["Nb", 0.3796, 0.5178, 0.7345], ["Nb", 0.3755, 0.7539, 0.846], ["O", 0.1986, 0.3322, 0.5946], ["O", 0.0211, 0.9903, 0.5954], ["O", 0.6786, 0.2915, 0.8997], ["O", 0.6622, 0.826, 0.5932], ["O", 0.0165, 0.0126, 0.9653], ["O", 0.3377, 0.5001, 0.6419], ["O", 0.9971, 0.3045, 0.9185], ["Nb", 0.0817, 0.9439, 0.7114], ["O", 0.6684, 0.3367, 0.5961], ["Nb", 0.7371, 0.6263, 0.7147], ["O", 0.1532, 0.3191, 0.9667], ["Nb", 0.5742, 0.8586, 0.7213], ["O", 0.2557, 0.9835, 0.6939], ["O", 0.9132, 0.3087, 0.6976], ["Nb", 0.3607, 0.9319, 0.6682], ["O", 0.004, 0.5035, 0.5942], ["O", 0.8417, 0.1529, 0.8082], ["O", 0.5326, 0.494, 0.7213], ["O", 0.432, 0.6331, 0.695], ["Nb", 0.3456, 0.4481, 0.8086], ["Nb", 0.5475, 0.1086, 0.8862], ["O", 0.6795, 0.3339, 0.966], ["O", 0.2342, 0.324, 0.7387], ["Nb", 0.2564, 0.5353, 0.6762], ["O", 0.1626, 0.2833, 0.8029], ["O", 0.3584, 0.8961, 0.8719], ["O", 0.8172, 0.8903, 0.8656], ["O", 0.9981, 0.5966, 0.914], ["O", 0.6847, 0.0514, 0.869], ["O", 0.4784, 0.8875, 0.8201], ["O", 0.4512, 0.426, 0.8353], ["O", 0.7919, 0.8107, 0.8147], ["O", 0.8311, 0.7153, 0.9221], ["O", 0.4356, 0.7165, 0.7453], ["Y", 0.7055, 0.9495, 0.8287], ["Y", 0.8282, 0.3437, 0.936], ["O", 0.8167, 0.6595, 0.9685], ["O", 0.3059, 0.7742, 0.92], ["O", 0.4987, 0.4961, 0.5948], ["O", 0.6413, 0.8098, 0.9656], ["O", 0.7666, 0.578, 0.8541], ["Nb", 0.6434, 0.632, 0.939], ["O", 0.8076, 0.1608, 0.5954], ["O", 0.1719, 0.3336, 0.6806], ["O", 0.4924, 0.1872, 0.8594]]}, "definitions": "The barrier for holes is the channel's valence edge less the insulator's, and that for electrons is the insulator's conduction edge less the channel's. By our own rule, the glass's valence edge passes over one filled level for every 20 anions, which in oxides usually puts it 0.2 to 0.7 eV under the highest, and with nitrogen can put it further. Its conduction edge passes over up to as many empty levels that are spread over fewer than ten atoms.", "run_times": ["r²SCAN and HSE06 on the channel's crystal (8 atoms): 8 s on 16 vCPUs (Intel Xeon).", "melt, quench and vibrations of the glass with PET-MAD, 6 runs (99 atoms): 2,454 to 2,585 s each on 4 vCPUs (AMD EPYC).", "r²SCAN relaxation of the glass in the DFT code, 6 runs (99 atoms): 217 to 1,347 s each on 16 vCPUs (AMD EPYC, Intel Xeon).", "levels of the glass in the DFT code, once with HSE06 and twice with dielectric-dependent PBE0, 6 runs (99 atoms): 314 to 1,065 s each on 16 vCPUs (AMD EPYC, Intel Xeon).", "melt and quench of the insulator on the channel with PET-MAD, 10 runs (279 atoms): 1,115 to 1,796 s each on 16 vCPUs (AMD EPYC).", "r²SCAN relaxation of the stack in the DFT code, 10 runs (375 atoms): 280 to 901 s each on 16 vCPUs (Intel Xeon)."]}